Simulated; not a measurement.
{"formula": "CsNi(SCN)3", "space_group": "P2_1/c", "property": "refractive index and optical absorption", "method": {"name": "r²SCAN by independent particles, moved to HSE06's gap, without excitons, local fields, phonons or spin–orbit coupling", "program": "dft", "known_error": "We have no test on magnets, and in our tests on 54 other crystals with direct gaps over 1.2 eV, it missed the refractive index measured below the gap by 3% on average."}, "notes": ["In a magnet one shift for all transitions is crude, and those within an ion's own shell, which colour many such crystals, are missing.", "HSE06 can open a false gap in a magnetic chalcogenide, pnictide or intermetallic compound of V, Cr, Fe, Co or Ni that is really a metal, or make a real gap far too wide: in one of our tests three times the measured one.", "The onsets share the error of HSE06's gap. In our tests on 44 magnetic insulators of 3d metals, HSE06 missed the measured gap, mostly an edge of absorption, by 0.7 eV on average, and was usually too wide.", "Coordinates of k are in the reciprocal axes of the conventional cell.", "The remaining notes are on the crystal's structure and ground state.", "r²SCAN can choose the wrong magnetic order, or give one to a crystal that really has none."], "caution": "The crystal's structure or ground state is in some doubt; see the notes after the results.", "structure": {"cell": {"a": 5.548, "b": 13.429, "c": 13.211, "beta": 108.23}, "sites": [["Cs", "4e", 0.0643, 0.2237, 0.2158], ["Ni", "2a", 0, 0, 0], ["Ni", "2d", 0.5, 0, 0.5], ["C", "4e", 0.0324, 0.594, 0.0707], ["C", "4e", 0.3171, 0.5479, 0.7363], ["C", "4e", 0.4795, 0.6164, 0.4928], ["N", "4e", 0.164, 0.0602, 0.4315], ["N", "4e", 0.1944, 0.5086, 0.6582], ["N", "4e", 0.2725, 0.5859, 0.4736], ["S", "4e", 0.2317, 0.1587, 0.981], ["S", "4e", 0.3029, 0.6429, 0.0731], ["S", "4e", 0.4864, 0.6066, 0.8435]], "relaxed_in": "r²SCAN", "starting_structure": "a measured one from the Crystallography Open Database"}, "values": {"refractive_index_at_long_wavelengths": 1.86, "electronic_permittivity": 3.45, "refractive_index_at_589_nm": 1.91, "refractive_index_at_589_nm_by_polarisation": {"along b": 1.79, "at 4° from c": 1.84, "nearly perpendicular to the bc plane": 2.1}, "birefringence_at_long_wavelengths": 0.281, "birefringence_at_589_nm": 0.313, "abbe_number": 20, "onset_of_direct_absorption_at_1_per_μm_eV": 3.62, "onset_above_band_gap_eV": 0.22, "onset_of_direct_absorption_at_10_per_μm_eV": 3.89, "direct_absorption_at_589_nm_per_μm": 0, "efficiency_of_an_ideal_solar_cell_0.5_μm_thick_by_direct_absorption_percent": 1.0}, "ground_state": {"method": "r²SCAN", "program": "dft", "energy_above_hull_meV_per_atom": 197, "magnetic_order": "antiferromagnetic", "kind_of_order_is_decided_in_this_method": false}, "notes_on_the_results": {"notes": ["Every transition is moved up by 1.54 eV, which makes the least direct gap 3.41 eV, as in HSE06. That is also its band gap, to within 0.02 eV.", "The transition across r²SCAN's least direct gap, at the zone-boundary point k = (0.5, 0.5, −0.5), is forbidden or nearly so: its Kane energy 2|p|²/m is under 0.01 eV. The first transition at that point whose mean Kane energy is 1 eV or more lies 2.74 eV higher.", "Some polarisation reaches 1 per μm at 3.47 eV, and at 3.75 eV all of them do, a spread of 0.28 eV. The first polarisation lies at 3° from c and the last along b, 90° apart. In between, the strongest absorption falls back to 0.56 per μm, at 3.56 eV.", "Up to 10 eV, the mean ε₂, smoothed by 0.1 eV, has peaks of 1.6 at 4.2 eV, 0.93 at 5.6 eV and 6.7 at 7.1 eV.", "The remaining notes are on the crystal's structure and ground state.", "The magnetic order is undecided, since the lowest states are too close to rank with confidence.", "The gap depends on the order: in r²SCAN and on the same k-points, another state, with a net moment of 2.0 μB per formula unit, has a gap that is 0.10 eV narrower.", "Without a U, the gap in r²SCAN of a compound with moments on an open d shell can be several times too narrow."]}, "run_times": {"this_property": ["HSE06 single point with band energies (44 atoms, 6 k-points, bands at 7 k-points, spin-polarised): 1.8 min on 32 vCPUs (Intel Xeon).", "r²SCAN single point with independent-particle optics (44 atoms, 48 k-points, 340 bands, k·p interpolation between the k-points, spin-polarised): 2.9 min on 16 vCPUs (AMD EPYC).", "r²SCAN single point with independent-particle optics (44 atoms, 48 k-points, 1 k-point for the optics, 91 empty bands, spin-polarised): 2.7 min on 16 vCPUs (AMD EPYC).", "Together these used 2.4 vCPU-hours."]}}